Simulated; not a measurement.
{"what": "Modifying a surface, as before an etch: added Br, on bare Cu(100)", "coverage": "8 Br atoms in the cell, which is 7.9 per nm², or 1/2 for each (1×1) cell of the unreconstructed face", "series": "The coverage changes, through 1, 4, 8, 12 and 16 in the cell.", "method": "Plane-wave PAW DFT in our DFT code, with a smooth cutoff centred on 570 eV, a Γ-centred 3×3 mesh, a dipole correction, and Gaussian smearing of 0.2 eV, extrapolated to zero. Slabs and gases were relaxed in r²SCAN+rVV10. RPBE and rev-vdW-DF2 are single points on the r²SCAN+rVV10 structures and lattice, and of those only rev-vdW-DF2 has dispersion. The cell keeps the untreated lattice, so a modified layer can be strained. Energies have no zero-point, thermal or spin–orbit terms, and none is a barrier. Each slab's energy had a search for lower electronic states, spin-polarised ones included. Each gas is the lowest of a few shapes, in each functional's own lowest spin, which needn't be the measured ground state.", "starting_surface": "Cu₈₀, over 101.4 Å². The slab was cut from the bulk crystal, with 5 atomic layers. The lowest 2 are held at the bulk's places.", "search": "Basin hopping with short anneals, on the learned potentials PET-MAD-XS and PET-MAD-S (1.6), which have no spin, tried 20,115 structures, with the added atoms on the surface, in its bonds and beneath it. The lowest structures with other added elements were also tried here, first on a learned potential. The surface's own atoms could move, but none was added or lost. A structure didn't count if a molecule had come off, if two like added atoms had bonded, if one lay among the held atoms, or if it stood over 6 Å above the starting top. DFT calculated 16 of them and relaxed 2, with PET-MAD-S choosing the optimiser's steps. DFT ranked them without spin, apart from the few that had a search for lower states, and then tried 12 of the others again with spin. The lowest in this cell needn't be the real surface's form, nor one that it can reach.", "known_errors": "This kind's check against measurements passed for structures, and missed for energies and levels. In r²SCAN+rVV10, 25 bond lengths of adatoms on metals, Si and Ge were off by a mean 1.3% (0.03 Å), and the commonest site was right in all 30 layers, though for I on Ni(100) the lowest structure was a rebuilt one, and not the measured overlayer. It overbound H, O, Cl and I on metals by a mean 12% of the bond to the free atom (0.41 eV in 14 cases, against a mark of 8%), and by 28% in the four with a halogen. On those 14, rev-vdW-DF2 erred by 12% and RPBE by 5%. They take the lowest calculated coverage, which can be below the measured one. In r²SCAN+rVV10, eight changes of a work function, ionisation energy or electron affinity were off by a mean 38% (0.51 eV, against a mark of 25%), and 11 of 12 measured signs were right. The largest error was 87% (2.6 eV), for O on diamond, where the search found a rebuilt layer that the real surface needn't have. Against nine measured enthalpies of reactions among main-group gases, the bare electronic energies were off by a mean 2% (0.16 eV) in r²SCAN+rVV10, 8% in RPBE, 5% in rev-vdW-DF2 and 2% in HSE06. Against four of tungsten's fluorides, which also lack spin–orbit coupling, r²SCAN+rVV10 overbound by a mean 7% (0.9 eV). Removal energies haven't been checked against measurements, and aren't etch rates. They can jump by several eV between coverages, with how well the hole heals. Of about 1,600 whose remaining atoms another calculation also reached, a fifth were over 10% lower with the rest in its lowest known form. RPBE's removal energies can be far below the others'. In one test each on Si, TiN and HfO₂, relaxing the slabs in RPBE at its own volume raised them by 1, 5 and 19% (up to 0.65 eV), which closed under a fifth of that difference. A second search, twice as hard and from another seed, ended over 0.05 eV a cell above or below the first in 3 of 78 plain overlayers, and in 33 of 76 rebuilt layers. Those 33 differed by a median 3% of the mean reaction energy (0.04 eV), and four by over 10%. On the same structures and one k-point, VASP differed from our DFT code by a mean 0.7% in both 173 reaction energies (0.01 eV) and 100 removal energies (0.03 eV).", "lowest_structure_in_r²SCAN+rVV10": "The added atoms lie on the surface, and break none of its back bonds.", "reaction_energies_eV (negative is downhill)": [{"reaction": "1/2 Br₂(g) → Br(surface)", "mean_from_the_starting_surface": {"r²SCAN+rVV10": -2.2, "RPBE": -1.27, "rev-vdW-DF2": -1.83}, "methods_on_its_sign": "they agree", "mean_from_4_to_8_in_the_cell": {"r²SCAN+rVV10": -2.0, "RPBE": -0.98, "rev-vdW-DF2": -1.64}}, {"reaction": "Br(g) → Br(surface)", "mean_from_the_starting_surface": {"r²SCAN+rVV10": -3.37, "RPBE": -2.38, "rev-vdW-DF2": -3.07}, "methods_on_its_sign": "they agree"}, {"reaction": "HBr(g) → Br(surface) + 1/2 H₂(g)", "mean_from_the_starting_surface": {"r²SCAN+rVV10": -1.68, "RPBE": -0.79, "rev-vdW-DF2": -1.39}, "methods_on_its_sign": "they agree"}], "taking_off_an_atom": {"about": "The energy to take one atom of the surface into the gas, alone or with ligands from within 5 Å. PET-MAD-S ranked up to 12 unlike atoms that have enough within that reach, mostly with only their own and the nearest others, and DFT relaxed what the easiest of those left behind. That had no further search, so each value is an upper bound on its reaction's energy in this cell. A lone atom was taken from a modified site. Bonds and moves are net changes, since a like atom can drop into the hole. Only these products were tried.", "from_this_surface": [{"leaves_as": "Cu(g)", "its_unpaired_electrons_in_r²SCAN+rVV10": 1, "energy_eV": {"r²SCAN+rVV10": 4.53, "RPBE": 3.19, "rev-vdW-DF2": 3.91}, "methods_on_the_sign": "they agree", "bonds_cut": {"Cu–Cu": 8, "Cu–Br": 2}, "atoms_tried": 1, "largest_move_of_the_rest_Å": 0.15}, {"leaves_as": "CuBr(g)", "its_unpaired_electrons_in_r²SCAN+rVV10": 0, "energy_eV": {"r²SCAN+rVV10": 3.88, "RPBE": 1.73, "rev-vdW-DF2": 3.14}, "methods_on_the_sign": "they agree", "bonds_cut": {"Cu–Cu": 8, "Cu–Br": 4}, "its_ligands": "It had 1 of its 1 ligand already.", "atoms_tried": 1, "largest_move_of_the_rest_Å": 0.43}, {"leaves_as": "CuBr₂(g)", "its_unpaired_electrons_in_r²SCAN+rVV10": 1, "energy_eV": {"r²SCAN+rVV10": 4.24, "RPBE": 1.43, "rev-vdW-DF2": 3.43}, "methods_on_the_sign": "they agree", "bonds_cut": {"Cu–Cu": 8, "Cu–Br": 6}, "its_ligands": "It had 2 of its 2 ligands already.", "atoms_tried": 1, "largest_move_of_the_rest_Å": 0.37}], "from_the_starting_surface": [{"leaves_as": "Cu(g)", "its_unpaired_electrons_in_r²SCAN+rVV10": 1, "energy_eV": {"r²SCAN+rVV10": 4.73, "RPBE": 3.5, "rev-vdW-DF2": 4.13}, "methods_on_the_sign": "they agree", "bonds_cut": {"Cu–Cu": 8}, "atoms_tried": 1, "largest_move_of_the_rest_Å": 0.03}]}, "the_modified_layer": {"about": "All in r²SCAN+rVV10, as means over each group. For the surface's own atoms, two numbers are the values before and after the modification. Bonds are judged by distance. A back bond joins two of the starting surface's atoms, other than H and terminal groups, and counts as broken once it's 25% longer or another atom has gone into it. ICOHP (more negative for a stronger covalent bond, and not a bond energy) and the bond order ICOBI come from our DFT code's own, still provisional projection, and compare only between bonds of the same elements. Bader's charges are left out where their basins are in doubt. Löwdin's depend on the projection, and show only trends.", "added_atoms": [{"atoms": "8 Br, bonded to 4 Cu", "height_over_those_Å": 1.81, "Bader_charge_e": -0.44, "Löwdin_charge_e": -0.41, "Br–Cu": {"length_Å": 2.54, "ICOHP_eV": -0.97, "ICOBI": 0.14}}], "lowest_and_highest_added_atom_over_the_starting_top_Å": [1.85, 1.85], "mean_distance_to_the_nearest_like_added_atom_Å": {"Br": 3.56}, "the_surface's_atoms": [{"atoms": "16 Cu, bonded to 2 Br of the added atoms", "rise_Å": 0.04, "Bader_charge_e": [-0.02, 0.21], "change_of_Löwdin_charge_e": 0.22, "back_bonds_an_atom": {"before": 8.0, "kept": 8.0}, "kept_back_bonds": {"to": "Cu", "length_Å": [2.499, 2.518], "ICOHP_eV": [-0.91, -0.83], "ICOBI": [0.129, 0.115]}}], "broken_back_bonds_in_the_cell": 0}, "levels_eV": {"work_function_before_and_after": {"r²SCAN+rVV10": [4.59, 5.06], "RPBE": [4.34, 4.77], "rev-vdW-DF2": [4.76, 5.13]}, "its_change": {"r²SCAN+rVV10": 0.46, "RPBE": 0.43, "rev-vdW-DF2": 0.37}}, "other_structures": {"others_that_r²SCAN+rVV10_relaxed_to_within_0.01_to_0.2_eV_a_cell": 0, "some_with_other_sites_or_bonds (which needn't be the next lowest)": [{"r²SCAN+rVV10_energy_above_this_one_eV_a_cell": 1.13, "added_atoms": "5 Br bonded to 4 Cu; 2 Br bonded to 2 Cu; 1 Br bonded to 1 Cu. Broken bonds of the surface's own: 8. New ones: 4."}]}, "structure": {"about": "Relaxed in r²SCAN+rVV10, in Cartesian Å, and without its 32 deepest atoms.", "cell": [[10.07, 0.0, 0.0], [0.0, 10.07, 0.0], [0.0, 0.0, 27.0]], "added": ["Br 10.07 7.55 10.94", "Br 2.52 5.04 10.94", "Br 7.55 0.00 10.94", "Br 0.00 2.52 10.94", "Br 5.04 7.55 10.94", "Br 5.03 2.52 10.94", "Br 2.52 10.07 10.94", "Br 7.55 5.03 10.94"], "others": ["Cu 8.81 8.81 9.13", "Cu 6.29 6.29 9.13", "Cu 6.29 8.81 9.13", "Cu 3.78 6.29 9.13", "Cu 3.78 3.78 9.13", "Cu 8.81 1.26 9.13", "Cu 8.81 3.78 9.13", "Cu 1.26 3.78 9.13", "Cu 8.81 6.29 9.13", "Cu 1.26 6.29 9.13", "Cu 1.26 1.26 9.13", "Cu 3.78 1.26 9.13", "Cu 6.29 3.78 9.13", "Cu 1.26 8.81 9.13", "Cu 3.78 8.81 9.13", "Cu 6.29 1.26 9.13", "Cu 5.04 7.55 7.35", "Cu 7.55 5.03 7.35", "Cu 2.52 5.03 7.35", "Cu 7.55 10.07 7.35", "Cu 10.07 7.55 7.35", "Cu 10.07 2.52 7.35", "Cu 5.04 2.52 7.35", "Cu 2.52 0.00 7.35", "Cu 7.55 7.55 7.34", "Cu 5.04 5.04 7.34", "Cu 10.07 10.07 7.34", "Cu 2.52 2.52 7.34", "Cu 7.55 2.52 7.34", "Cu 0.00 5.03 7.34", "Cu 2.52 7.55 7.34", "Cu 5.04 0.00 7.34", "Cu 3.78 3.78 5.56", "Cu 3.78 6.29 5.56", "Cu 3.78 8.81 5.56", "Cu 3.78 1.26 5.56", "Cu 6.29 3.78 5.56", "Cu 6.29 6.29 5.56", "Cu 6.29 8.81 5.56", "Cu 6.29 1.26 5.56", "Cu 8.81 3.78 5.56", "Cu 8.81 6.29 5.56", "Cu 1.26 3.78 5.56", "Cu 1.26 6.29 5.56", "Cu 1.26 8.81 5.56", "Cu 1.26 1.26 5.56", "Cu 8.81 8.81 5.56", "Cu 8.81 1.26 5.56"]}, "run_times": ["r²SCAN+rVV10 relaxation of the starting surface in our DFT code, with other functionals' single points (80 atoms): 1,246 s on 16 vCPUs (AMD EPYC).", "r²SCAN+rVV10 relaxations of a gas in our DFT code, with other functionals' single points, 7 runs (1 to 3 atoms): 29 to 1,428 s each on 8 vCPUs (AMD EPYC, Intel Xeon).", "relaxations with the treatment undone, on the learned potential PET-MAD-S (1.6): 137 s on 32 vCPUs (Intel Xeon).", "r²SCAN+rVV10 relaxations of the surfaces that products leave behind, in our DFT code, with other functionals' single points, 2 runs (79 to 87 atoms): 640 to 3,199 s each on 32 vCPUs (AMD EPYC, Intel Xeon).", "basin hopping on the learned potentials PET-MAD-XS and PET-MAD-S (1.6), 2 runs (88 atoms): 978 to 1,240 s each on 16 vCPUs (AMD EPYC).", "r²SCAN+rVV10 relaxations of a coverage's candidates in our DFT code, with other functionals' single points, 2 runs (88 atoms): 1,853 to 5,105 s each on 32 vCPUs (AMD EPYC, AMD EPYC 9755).", "relaxations with a learned potential, and not DFT (88 atoms): 2 s on one shared H100."]}